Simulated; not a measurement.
{"formula": "MgMoO4", "space_group": "C2/m", "property": "point defect", "of": {"defect": "interstitial H"}, "method": {"name": "r²SCAN supercell at one k-point, searched from several starting structures in PBEsol, corrected for its size, and set against HSE06's band edges", "program": "VASP 6.6.1, with our DFT code for the band edges and the permittivity, and pydefect 0.10.1 for the correction", "known_error": "This sort of defect wasn't checked systematically, but donors' levels deeper than 0.1 eV were 0.4 eV from measured ones on average, and anion vacancies' 0.6 eV; formation energies were 0.5 eV off for Schottky and Frenkel pairs, nearly all in halides, and a like calculation of neutral oxygen vacancies was 0.8 eV off."}, "notes": ["Charges from +1 to −1 were calculated, in a supercell of 96 atoms whose images lie 10.6 Å apart. There, at one mean-value k-point, away from Γ, VASP relaxed eleven defect structures with PBEsol, and then, with r²SCAN, the best at each charge that the defect held. A relaxation stops, often at its first step in the second functional, once it is predicted to gain under 4 meV more in the first or 8 meV in the second, and that gain is counted. One that runs out of steps may have up to 50 meV left. The size correction (after Kumagai and Oba) uses a static permittivity of 6.8 to 7.3 by axis.", "The remaining notes are on the crystal's structure and ground state.", "In a wide-gap oxide of Ti, V, Nb, Ta, Mo or W, the gap in r²SCAN is typically 0 to 15% below the measured edge of absorption, by our tests."], "caution": "Some of these results are doubtful; see the notes after them.", "structure": {"cell": {"a": 10.289, "b": 9.276, "c": 7.042, "beta": 107.12}, "sites": [["Mg", "4g", 0, 0.1793, 0], ["Mg", "4i", 0.201, 0, 0.3579], ["Mo", "4h", 0, 0.2496, 0.5], ["Mo", "4i", 0.2697, 0, 0.905], ["O", "4i", 0.1407, 0, 0.0392], ["O", "4i", 0.1995, 0, 0.6453], ["O", "8j", 0.0417, 0.1527, 0.3037], ["O", "8j", 0.1343, 0.3441, 0.0282], ["O", "8j", 0.1419, 0.3555, 0.6084]], "relaxed_in": "r²SCAN", "starting_structure": "a measured one from the Crystallography Open Database"}, "values": {"host_band_gap_eV": 5.2, "stable_charges": [1, 0, -1], "transition_levels": [{"charges": "+1/0", "above_valence_band_eV": 3.62, "below_conduction_band_eV": 1.57}, {"charges": "0/-1", "above_valence_band_eV": 4.74, "below_conduction_band_eV": 0.46}], "formation_energy_with_fermi_level_at_valence_band_top_eV": {"+1": -2.19, "0": 1.44, "-1": 6.18}, "formation_energy_with_fermi_level_in_mid_gap_eV": 0.41, "growth_for_these_energies": {"favours_the_defect": "most", "chemical_potentials_from_elements_at_0_K_eV": {"H": -0.71}, "in_equilibrium_with": ["H₂ gas at 1000 K and 1 bar"]}, "unpaired_electrons": {"+1": 0, "0": 1, "-1": 0}, "capture_of_a_carrier": {"charge_before": 0, "captures": "hole", "zero_phonon_line_eV": 3.62, "relaxation_energy_eV": 0.98, "mean_phonon_energy_meV": 83, "huang_rhys_factor": 11.9, "classical_barrier_to_nonradiative_capture_eV": 1.78, "emission_peak_if_radiative_eV": 2.64, "emission_width_at_300_K_eV": 0.7}}, "ground_state": {"method": "r²SCAN", "program": "our DFT code", "energy_above_hull_meV_per_atom": 0, "magnetic_order": "none"}, "notes_on_the_results": {"notes": ["Aligned by the mean electrostatic potential, HSE06's valence-band top lies 0.72 eV below r²SCAN's, and its conduction-band bottom 0.38 eV above r²SCAN's, whose gap is 4.10 eV with the supercell's settings. Unless it is said below, a deep level stays put while those edges move, so its depth changes by that edge's shift.", "At a charge of +1, it has 1 O at 1.04 Å. At a charge of 0, with one unpaired electron and 81% of the atoms' spin on one Mo, it has 1 O at 0.99 Å. At a charge of −1, it has 1 Mo at 1.77 Å.", "At a charge of 0 the defect can capture a hole from the valence-band top, which frees 3.62 eV. The atoms then move, by 2.5 amu^½ Å in mass-weighted distance, and give 0.98 eV to phonons, so the emission peaks at 2.64 eV. Of that relaxation, 0.29 eV is the correction for the cell's size, mostly for the ions' polarisation beyond it. The motion and its forces are only those within the cell. By the forces that set off that motion, the phonons' mean energy is 83 meV, and so the Huang–Rhys factor is 12. That makes the band 0.67 eV wide at half its height in the cold, and 0.70 eV at 300 K. The two states' parabolas cross 1.8 eV up, which is the classical barrier to capture without light. Any error in HSE06's gap passes into these energies. Stiff modes rule the phonons' mean energy, so the Huang–Rhys factor is a lower bound. The hole is taken from its band's edge, though by this method it first traps itself in this crystal, by 0.75 eV, which would lower the zero-phonon line by as much. In our tests in GaN, this method's emission peaks were 0.15 to 0.9 eV too low.", "H₂ is taken as no richer than at 1000 K and 1 bar, and all else is at 0 K. Steam and hydrogen's other gaseous compounds are counted only as solids at 0 K, so in a crystal that hydrogen reduces easily the true formation energy is higher. With the Fermi level less than 2.19 eV above the valence-band top its energy is below zero, so it would form until it had pushed the Fermi level back.", "By this method, the last electron at a charge of −1 is bound hardly more deeply, if at all, than one that traps itself in the perfect crystal, which gains 0.89 eV with its self-interaction avoided. So it may belong or pass to the host, and that charge may not be stable. Only its likeliest places were calculated, so a lower one may have been missed. Only the nearest neighbours are listed, so longer bonds may be left out. In such a compound of Mo, HSE06's gap may be too wide as well as too narrow, and the levels' depths err with it. The edges' error also passes into the formation energies of charged states, and of those with a shallow or localised carrier."]}, "run_times": {"this_property": ["Our DFT code, r²SCAN single point (24 atoms, 36 k-points): 21 s on 4 vCPUs (Intel Xeon Platinum 8259CL).", "Our DFT code, HSE06 single point with band energies (24 atoms, 18 k-points, bands at 5 k-points): 87 s on 16 vCPUs (AMD EPYC).", "Our DFT code, r²SCAN single point with band energies (24 atoms, 75 k-points, bands at 4 k-points): 7 s on 16 vCPUs (AMD EPYC).", "Our DFT code, r²SCAN DFPT Γ-point phonons, permittivity and Born charges with their ground state (24 atoms, 36 k-points, further k-points of its own for the field's response): 3.5 min on 4 vCPUs (Intel Xeon Platinum 8375C).", "pydefect, finite-size charge corrections, 13 runs: 2 to 4 s each on 4 vCPUs, summing to 33 s.", "Its runs, timed or not, include those on the perfect crystal, and any on an element, but not those behind its hull of competing phases."]}}